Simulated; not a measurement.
{"formula": "Tl2ScPuS4", "space_group": "P2/m", "property": "band gap", "method": {"name": "HSE06, without phonons or spin–orbit coupling", "program": "dft", "known_error": "We have no test on such magnets, and in our tests on four magnetic dioxides of actinides HSE06 missed the measured gap by 0.3 eV on average."}, "notes": ["Whether the gap is direct is judged in the zone of the magnetic cell, which is twice as large as the crystal's primitive cell and folds its bands.", "Spin–orbit coupling, which is left out, splits a partly filled f shell, and may change this gap markedly.", "The remaining notes are on the crystal's structure and ground state.", "A partly filled 5f shell has several states in r²SCAN, and a calculation can end in one that is up to 0.1 eV per atom above the lowest, with another gap and another ranking of the magnetic orders.", "r²SCAN puts the filled 5f levels of plutonium too high and the empty ones too low, so the real gap may be much wider than r²SCAN's.", "r²SCAN+rVV10 can choose the wrong magnetic order, or give one to a crystal that really has none."], "caution": "The crystal's structure or ground state is in some doubt; see the notes after the results.", "values": {"band_gap_eV": 1.73, "gap_type": "direct", "least_direct_gap_eV": 1.73, "band_gap_with_spin_orbit_eV": null}, "structure": {"cell": {"a": 6.862, "b": 3.922, "c": 7.723, "beta": 106.69}, "sites": [["Tl", "1a", 0, 0, 0], ["Tl", "1e", 0.5, 0.5, 0], ["Sc", "1f", 0, 0.5, 0.5], ["Pu", "1g", 0.5, 0, 0.5], ["S", "2m", 0.2151, 0, 0.6923], ["S", "2n", 0.2493, 0.5, 0.301]], "relaxed_in": "r²SCAN+rVV10", "starting_structure": "a calculated one from the Alexandria database"}, "ground_state": {"method": "r²SCAN+rVV10", "program": "dft", "energy_above_hull_meV_per_atom": 19, "band_gap_eV": 0.81, "band_gap_with_spin_orbit_eV": 0.63, "magnetic_order": "antiferromagnetic"}, "notes_on_the_results": {"notes": ["HSE06 with spin–orbit coupling isn't set up here for magnets. The change that the coupling makes in r²SCAN+rVV10 would leave a gap of 1.54 eV, but what it does to this partly filled shell there needn't hold in HSE06.", "The remaining notes are on the crystal's structure and ground state.", "The ground state's moments on plutonium are the spins alone, without the orbital moments that spin–orbit coupling brings. The real moments on plutonium, and their order, may be quite different, or they may vanish."]}, "run_times": {"this_property": ["HSE06 single point with band energies, 2 runs (16 atoms, 24 k-points, bands at 7 k-points, spin-polarised): 11 to 15 min each on 16 vCPUs (Intel Xeon).", "PBEsol+U single point, 2 runs (16 atoms, 9 k-points, spin-polarised): 17 to 36 s each on 4 vCPUs (Intel Xeon).", "PBEsol+U search for the lowest filling of the orbitals (16 atoms, 9 k-points, spin-polarised, light settings): 68 s on 4 vCPUs (Intel Xeon).", "Together these used 7.2 vCPU-hours."]}}